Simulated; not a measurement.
{"formula": "Na2Ga2Te3", "space_group": "C2/m", "property": "spin–orbit splittings at the band edges", "method": {"name": "r²SCAN with spin–orbit coupling", "program": "dft", "known_error": "In our tests on 11 semiconductors with no atom heavier than tellurium, r²SCAN's split-off energies were typically 5% under the measured ones (in Carrier and Wei, arXiv:cond-mat/0403409), while its gaps are usually too narrow, and its spin splittings have had only one test against measurement (Sakano et al., arXiv:1205.3005)."}, "notes": ["The bands, and so the gap, were made self-consistent with spin–orbit coupling, with no atom moved.", "The crystal has an inversion, which with time reversal keeps every level twofold, so no band's spins are split.", "Coordinates of k are in the reciprocal axes of the conventional cell.", "The remaining notes are on the crystal's structure and ground state.", "The gap in r²SCAN+rVV10 is typically 20 to 30% too narrow, by our tests."], "values": {"r²SCAN_gap_without_the_coupling_eV": 1.57, "r²SCAN_gap_with_the_coupling_eV": 1.48, "valence_top_at": "zone-boundary point k = (0, 0, 0.5)", "conduction_bottom_at": "zone-boundary point k = (0.5, 0.5, 0)", "valence_spin_splitting_meV": 0, "valence_spin_splitting_coefficient_α_eV_Å": 0, "conduction_spin_splitting_meV": 0, "conduction_spin_splitting_coefficient_α_eV_Å": 0}, "structure": {"cell": {"a": 7.401, "b": 12.826, "c": 8.978, "beta": 105.96}, "sites": [["Na", "2a", 0, 0, 0], ["Na", "2d", 0, 0.5, 0.5], ["Na", "4g", 0, 0.3314, 0], ["Ga", "8j", 0.0464, 0.1664, 0.6395], ["Te", "4i", 0.2513, 0, 0.7585], ["Te", "8j", 0.2478, 0.1672, 0.2435]], "relaxed_in": "r²SCAN+rVV10", "starting_structure": "a calculated one, made by putting other elements into a structure from the Materials Project or the Crystallography Open Database and relaxing it with the learned potential PET-OMat"}, "ground_state": {"method": "r²SCAN+rVV10", "program": "dft", "energy_above_hull_meV_per_atom": 0, "magnetic_order": "none"}, "notes_on_the_results": {"notes": ["Without the coupling, neither edge is a threefold level that lies clear of the other bands, so no split-off energy is given."]}, "run_times": {"this_property": ["r²SCAN single point (14 atoms, 3×3×3 k-mesh): 15 s on 4 vCPUs (Intel Xeon).", "r²SCAN single point (14 atoms, 100 k-points): 11 s on 16 vCPUs (AMD EPYC).", "r²SCAN single point with band energies, 2 runs (14 atoms, 3×3×3 k-mesh): 10 s (bands at 51 k-points) and 11 s (bands at 76 k-points) on 16 vCPUs (AMD EPYC).", "r²SCAN single point with band energies, 2 runs (14 atoms, 3×3×3 k-mesh): 19 s (bands at 17 k-points) and 25 s (bands at 10 k-points) on 4 vCPUs (Intel Xeon).", "r²SCAN+SOC single point with band energies (14 atoms, 3×3×3 k-mesh, with a search for the band edges over many further k-points): 25 s on 16 vCPUs (Intel Xeon).", "Together these used 19 vCPU-minutes."]}}